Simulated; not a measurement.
{"formula": "K2GaAs2", "space_group": "P2_1/c", "property": "effective masses", "method": {"name": "r²SCAN+rVV10 without spin–orbit coupling or phonons, as the bare bands' conductivity masses, averaged over each edge's carriers at 300 K", "program": "The DFT code and BoltzTraP2 26.3.1", "known_error": "In our tests against HSE06 with spin–orbit coupling, r²SCAN's mean masses were 8% off for the electrons of 12 semiconductors and 13% off for the holes of nine, which were mostly too light."}, "notes": ["A carrier's mass is the harmonic mean over directions.", "The distance to the next band is the least at one k-point, among the states within 0.1 eV of the edge.", "Coordinates of k are in the reciprocal axes of the conventional cell.", "The remaining notes are on the crystal's structure and ground state.", "The gap in r²SCAN+rVV10 is typically 20 to 30% too narrow, by our tests."], "values": {"electron_mass_mₑ": 1.0, "electron_masses_by_direction_mₑ": {"at 19° from c": 0.76, "along b": 0.84, "at 19° from the normal to the bc plane": 2.2}, "electron_density_of_states_mass_mₑ": 1.9, "effective_density_of_conduction_states_at_300_K_per_cm3": 6.7e+19, "conduction_bottom_at": "near k = (0.06, 0, 0.06)", "distance_to_the_next_conduction_band_eV": 0.0, "hole_mass_mₑ": 2.1, "hole_masses_by_direction_mₑ": {"along b": 1.0, "at 9° from a": 3.2, "at 9° from the normal to the ab plane": 6.0}, "hole_density_of_states_mass_mₑ": 2.6, "effective_density_of_valence_states_at_300_K_per_cm3": 1.1e+20, "valence_top_at": "zone-boundary point k = (0.5, 0, 0)", "distance_to_the_next_valence_band_eV": 0.0}, "structure": {"cell": {"a": 8.828, "b": 14.351, "c": 11.021, "beta": 118}, "sites": [["K", "4e", -0.0032, 0.1273, 0.0343], ["K", "4e", 0.2066, 0.1137, 0.5249], ["K", "4e", 0.4161, 0.6331, 0.0893], ["K", "4e", 0.4763, 0.1204, 0.9461], ["Ga", "4e", 0.0013, 0.0581, 0.7409], ["Ga", "4e", 0.1524, 0.716, 0.2514], ["As", "4e", 0.1046, 0.2153, 0.7729], ["As", "4e", 0.2117, 0.5523, 0.2528], ["As", "4e", 0.272, 0.5279, 0.7753], ["As", "4e", 0.3815, 0.6855, 0.7772]], "relaxed_in": "r²SCAN+rVV10", "starting_structure": "a measured one from the Crystallography Open Database"}, "ground_state": {"method": "r²SCAN+rVV10", "program": "dft", "energy_above_hull_meV_per_atom": 0, "magnetic_order": "none"}, "run_times": {"this_property": ["r²SCAN+rVV10 single point with band energies, 7 runs (40 atoms, 8 k-points): from 20 s (bands at 2 k-points) to 7.3 min (bands at 320 k-points) on 16 vCPUs (Intel Xeon), summing to 26 min.", "BoltzTraP2, band interpolation and Boltzmann transport (40 atoms, 9 bands, 637 irreducible k-points): 8 s on 4 vCPUs (Intel Xeon).", "Together these used 7.0 vCPU-hours."]}}